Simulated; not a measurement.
{"formula": "Ba2SrBi2", "space_group": "Ibam", "property": "electric field gradients and quadrupole couplings", "method": {"name": "r²SCAN+rVV10", "program": "dft", "known_error": "In our tests on 74 crystals, 83 quadrupole couplings of various elements lay typically 10% from the measured ones, and within 25% four times in five, though small ones can be far off."}, "notes": ["The gradients are for atoms at rest. Vzz is the tensor's principal value of largest size. A coupling is the size of eQVzz/h, for the isotope's tabulated quadrupole moment Q (Stone, IAEA, INDC(NDS)-0833, 2021, and for Bi arXiv:2503.19488). The gradients are calculated with harder PAW data than usual, which can change the gradients at elements other than Bi by about a tenth.", "Spin–orbit coupling is left out, which can move the gradients at and beside Bi. In our tests it moved some heavy elements' by next to nothing, and Bi's in Bi₂Se₃ by over half.", "The remaining notes are on the crystal's structure and ground state.", "The ground state's two gaps alone don't show whether spin–orbit coupling has inverted the bands.", "Without spin–orbit coupling, the gap in r²SCAN+rVV10 of a compound of Pb, Bi or Po can be far wider than the real one, as it is in PbTe and Bi₂Te₃.", "With spin–orbit coupling a gap in r²SCAN+rVV10 is usually too narrow, unless the bands are inverted, so it needn't be nearer the real one than the gap without."], "caution": "The crystal's structure or ground state is in some doubt; see the notes after the results.", "structure": {"cell": {"a": 8.938, "b": 13.833, "c": 7.432}, "sites": [["Ba", "8j", 0.1425, 0.3555, 0], ["Sr", "4a", 0, 0, 0.25], ["Bi", "8j", 0.2474, 0.6133, 0]], "relaxed_in": "r²SCAN+rVV10", "starting_structure": "a calculated one from the Alexandria database"}, "values": {"sites": {"Ba": {"Vzz_1e21_V_per_m2": -8.38, "asymmetry": 0.57, "isotope": "137Ba", "quadrupole_coupling_size_MHz": 47.8, "highest_NQR_line_MHz": 25.2}, "Sr": {"Vzz_1e21_V_per_m2": -4.18, "asymmetry": 0.52, "isotope": "87Sr", "quadrupole_coupling_size_MHz": 30.8, "highest_NQR_line_MHz": 5.03}, "Bi": {"Vzz_1e21_V_per_m2": -7.28, "asymmetry": 0.15, "Vzz_axis": "at 51° to its shortest bond (to Sr)", "isotope": "209Bi", "quadrupole_coupling_size_MHz": 74.3, "highest_NQR_line_MHz": 12.4}}}, "ground_state": {"method": "r²SCAN+rVV10", "program": "dft", "energy_above_hull_meV_per_atom": 62, "magnetic_order": "none"}, "notes_on_the_results": {"notes": ["Among the atoms of Bi, Vzz lies along 2 different directions.", "By Löwdin's projections, Bi's p orbital along the axis of Vzz holds 1.34 electrons, and the two across it 1.34 each on average. These counts move charge from anions to cations, so they compare only between sites with like neighbours, and to about 0.03 electron. In our tests an imbalance of under 0.2 electron followed the gradient poorly.", "The remaining notes are on the crystal's structure and ground state.", "Another structure of this formula, one from Alexandria in space group Cmc2_1, lies 27 meV per atom below the crystal."]}, "run_times": {"this_property": ["r²SCAN+rVV10 single point with electric field gradients (10 atoms, 5×5×5 k-mesh, 800 eV cutoff): 3.0 min on 4 vCPUs (Intel Xeon).", "r²SCAN+rVV10 single point (10 atoms, 5×5×5 k-mesh): 40 s on 4 vCPUs (AMD EPYC).", "Together these used 15 vCPU-minutes."]}}